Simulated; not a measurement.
{"formula": "YCr(PO4)2", "space_group": "P-3m1", "property": "refractive index and optical absorption", "method": {"name": "r²SCAN+U by independent particles, moved to HSE06's gap, without excitons, local fields, phonons or spin–orbit coupling", "program": "dft", "known_error": "We have no test on magnets, and in our tests on 54 other crystals with direct gaps over 1.2 eV, it missed the refractive index measured below the gap by 3% on average."}, "notes": ["In a magnet one shift for all transitions is crude, and those within an ion's own shell, which colour many such crystals, are missing.", "The onsets share the error of HSE06's gap. In our tests on 44 magnetic insulators of 3d metals, HSE06 missed the measured gap, mostly an edge of absorption, by 0.7 eV on average, and was usually too wide.", "The remaining notes are on the crystal's structure and ground state.", "In our tests on oxides, the gap in r²SCAN with a U missed measured ones by 0.5 eV on average, and was about as often too wide as too narrow.", "r²SCAN+U can choose the wrong magnetic order, or give one to a crystal that really has none."], "caution": "Some of these results are doubtful; see the notes after them.", "structure": {"cell": {"a": 5.059, "c": 6.425}, "sites": [["Y", "1a", 0, 0, 0], ["Cr", "1b", 0, 0, 0.5], ["P", "2d", "1/3", "2/3", 0.2234], ["O", "2d", "1/3", "2/3", 0.9874], ["O", "6i", 0.1669, 0.8331, 0.2977]], "relaxed_in": "r²SCAN+U (U = 1 eV on Cr)", "starting_structure": "a calculated one from the Alexandria database"}, "values": {"refractive_index_at_long_wavelengths": 1.76, "electronic_permittivity": 3.11, "refractive_index_at_589_nm": 1.79, "refractive_index_at_589_nm_by_polarisation": {"across c": 1.77, "along c": 1.82}, "birefringence_at_long_wavelengths": 0.041, "birefringence_at_589_nm": 0.042, "abbe_number": 47, "onset_of_direct_absorption_at_1_per_μm_eV": 5.57, "onset_above_band_gap_eV": 0.38, "onset_of_direct_absorption_at_10_per_μm_eV": 5.91, "direct_absorption_at_589_nm_per_μm": 0, "efficiency_of_an_ideal_solar_cell_0.5_μm_thick_by_direct_absorption_percent": 0.0}, "ground_state": {"method": "r²SCAN+U", "program": "dft", "energy_above_hull_meV_per_atom": 101, "magnetic_order": "antiferromagnetic"}, "notes_on_the_results": {"notes": ["Every transition is moved up by 1.60 eV, which makes the least direct gap 5.19 eV, as in HSE06. That is also its band gap.", "The transition across r²SCAN+U's least direct gap is weak: its Kane energy 2|p|²/m is 0.02 eV, as a mean over polarisations (0.01 across c and 0.05 along c). The first transition at that point whose mean Kane energy is 1 eV or more lies 2.34 eV higher.", "Direct absorption that is under 1 per μm, but can still matter in a thick piece, begins at the least direct gap of 5.19 eV.", "Some polarisation reaches 1 per μm at 5.19 eV, but from 5.27 to 5.53 eV none does, and only at 5.83 eV do they all. By axis, it is first reached at 5.59 eV across c and 5.21 eV along c. In between, the strongest absorption falls back to 0.56 per μm, at 5.38 eV.", "Up to 12 eV, the mean ε₂, smoothed by 0.1 eV, has peaks of 2.0 at 6.3 eV, 3.2 at 7.8 eV and 2.6 at 9.1 eV.", "The order of its spins splits polarisations that the given structure makes alike, so the spread of the onsets is unsure, and the birefringence may owe something to that order.", "A weaker band lies below the main absorption, and the onset at 1 per μm may be either's."]}, "run_times": {"this_property": ["HSE06 single point with band energies (24 atoms, 30 k-points, bands at 8 k-points, spin-polarised): 1.8 min on 16 vCPUs (AMD EPYC).", "r²SCAN+U single point with independent-particle optics (24 atoms, 144 k-points, 168 bands, k·p interpolation between the k-points, spin-polarised): 84 s on 16 vCPUs (AMD EPYC).", "r²SCAN+U single point with independent-particle optics (24 atoms, 144 k-points, 1 k-point for the optics, 59 empty bands, spin-polarised): 28 s on 16 vCPUs (AMD EPYC).", "Together these used 58 vCPU-minutes."]}}